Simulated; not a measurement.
{"formula": "Sc3CoC4", "space_group": "Immm", "property": "phonon-limited electrical resistivity", "method": {"name": "An attempt at harmonic phonons and their coupling to each spin's electrons by linear response in PBEsol, without spin–orbit coupling", "program": "dft", "known_error": "It leaves out magnons and disorder of the spins, and in our tests it gave 0.24 to 0.79 times the measured resistivities of seven magnets that are ordered at 300 K, and Fe's current a polarisation of 21%, against 77% measured in a film (arXiv:2412.20531)."}, "notes": ["It's in PBEsol since the DFT code's linear response in r²SCAN doesn't take magnets."], "caution": "The crystal's structure or ground state is in some doubt; see the notes after the results.", "values": {"resistivity_300K_microohm_cm": null}, "structure": {"cell": {"a": 3.429, "b": 4.324, "c": 11.922}, "sites": [["Sc", "2a", 0, 0, 0], ["Sc", "4j", 0.5, 0, 0.3118], ["Co", "2c", 0.5, 0.5, 0], ["C", "8l", 0, 0.3324, 0.3764]], "relaxed_in": "r²SCAN", "starting_structure": "a measured one from the Crystallography Open Database"}, "ground_state": {"method": "r²SCAN", "program": "dft", "energy_above_hull_meV_per_atom": 0, "magnetic_order": "antiferromagnetic"}, "notes_on_the_results": {"notes": ["No value is given. PBEsol loses its moments, so the response would be of another state than the ground state's. Either state may be the real one.", "The remaining notes are on the crystal's structure and ground state.", "DFT often gives a metal weak moments that the real one lacks, so this one's may not be real."]}, "run_times": {"this_property": ["PBEsol single point (16 atoms, 60 k-points, spin-polarised): 12 s on 4 vCPUs (AMD EPYC).", "PBEsol single point, 2 runs (16 atoms, 540 k-points): 13 s and 21 s (spin-polarised) on 16 vCPUs (AMD EPYC).", "PBEsol relaxation (16 atoms, 240 k-points, 6 steps): 15 s on 16 vCPUs (AMD EPYC).", "Together these used 14 vCPU-minutes."]}}